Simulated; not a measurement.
{"formula": "AgCr2Te4", "space_group": "Fd-3m", "property": "vacancy", "of": {"defect": "Te vacancy", "charge": 0}, "method": {"name": "r²SCAN+rVV10 supercell, relaxed in a fixed cell", "program": "dft", "known_error": "In 25 pure metals the vacancy's energy was 0.3 eV from the measured one on average and up to 1.1 eV off; no alloy or metallic compound was checked, and of magnetic compounds only two oxides, whose O vacancies were 0.3 and 0.9 eV too high."}, "notes": ["It is in a ferromagnetic supercell of 56 atoms that repeats every 11.4 Å.", "In the compound the chemical potential of Te is at most its element's, and wherever it is lower, the vacancy costs less by as much.", "The values leave out spin–orbit coupling.", "The remaining notes are on the crystal's structure and ground state.", "r²SCAN+rVV10 can give a metal moments that are too large, or that the real one lacks, and can choose the wrong order."], "values": {"formation_energy_with_its_atom_put_in_its_element_eV": 2.12, "the_same_with_no_atom_moved_eV": 2.34, "element_as": "trigonal Te (space group P3_121)", "change_of_net_moment_muB": 0.7}, "structure": {"origin_choice": 2, "cell": {"a": 11.422}, "sites": [["Ag", "8a", 0.125, 0.125, 0.125], ["Cr", "16d", 0.5, 0.5, 0.5], ["Te", "32e", 0.2618, 0.2618, 0.2618]], "relaxed_in": "r²SCAN+rVV10", "starting_structure": "a measured one from the Crystallography Open Database"}, "ground_state": {"method": "r²SCAN+rVV10", "program": "dft", "energy_above_hull_meV_per_atom": 0, "magnetic_order": "ferromagnetic"}, "notes_on_the_results": {"notes": ["Relaxing moves the nearest atoms: 1 Ag by 0.23 Å outwards; 3 Cr by 0.18 Å outwards.", "A learned potential (PET-OMat) gave DFT its first guess, and found no other low minimum by pushing the atoms around this vacancy.", "The remaining notes are on the crystal's structure and ground state.", "Spin–orbit coupling takes the ground state's density of states at the Fermi level from 0.37 to 0.29 per eV per atom."]}, "run_times": {"this_property": ["The learned potential PET-OMat, relaxations of a supercell with a vacancy (55 atoms, 1 defect position): 38 s on 16 vCPUs (Intel Xeon).", "r²SCAN+rVV10 relaxation in a fixed cell, 2 runs (3×3×3 k-mesh, spin-polarised): 97 s (56 atoms, 4 steps) and 1.7 min (55 atoms, 5 steps) on 16 vCPUs (AMD EPYC).", "r²SCAN+rVV10 single point, 3 runs (spin-polarised): from 15 s (14 atoms, 500 k-points) to 3.4 min (55 atoms, 5×5×5 k-mesh) on 16 vCPUs (AMD EPYC), summing to 4.9 min.", "r²SCAN+rVV10 single point (14 atoms, 108 k-points, spin-polarised): 23 s on 4 vCPUs (AMD EPYC).", "Together these used 2.4 vCPU-hours.", "Its runs, timed or not, include those on the perfect crystal, but not any shared ones behind its element's energy."]}}